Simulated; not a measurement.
{"formula": "BaZn3V2O8(OH)2", "space_group": "R-3m", "property": "point defect", "of": {"defect": "V vacancy"}, "method": {"name": "HSE06 supercell at one k-point, with the atoms held where r²SCAN left them after a search in PBEsol, and corrected for its size", "program": "VASP 6.6.1, with our DFT code for the band gap and the permittivities, and pydefect 0.10.1 for the correction"}, "notes": ["Only the nearest neighbours are listed, so longer bonds may be left out.", "In such a compound of V, HSE06's gap may be too wide as well as too narrow, and the levels' depths err with it.", "The remaining notes are on the crystal's structure and ground state.", "In our tests on thirteen oxides of pentavalent V, the gap in r²SCAN was from 13% narrower than the measured one to 30% wider, and more often wider."], "caution": "Some of these results are doubtful; see the notes after them.", "values": {"host_band_gap_eV": 4.66, "stable_charges": null, "transition_levels": [{"charges": "+2/+1", "above_valence_band_eV": 1.6, "below_conduction_band_eV": 3.05}, {"charges": "+1/-2", "above_valence_band_eV": null, "below_conduction_band_eV": null}, {"charges": "-2/-5", "above_valence_band_eV": null, "below_conduction_band_eV": null}]}, "structure": {"cell": {"a": 5.941, "c": 20.941}, "sites": [["Ba", "3a", 0, 0, 0], ["Zn", "9d", 0.5, 0, 0.5], ["V", "6c", 0, 0, 0.4121], ["O", "6c", 0, 0, 0.2102], ["O", "6c", 0, 0, 0.3326], ["O", "18h", 0.1607, 0.8393, 0.562], ["H", "6c", 0, 0, 0.2577]], "relaxed_in": "r²SCAN", "starting_structure": "a measured one from the Crystallography Open Database"}, "ground_state": {"method": "r²SCAN", "program": "our DFT code", "energy_above_hull_meV_per_atom": 0, "magnetic_order": "none"}, "notes_on_the_results": {"notes": ["By its imaginary polar vibration the perfect crystal would distort at 0 K, and these numbers are for the undistorted form.", "Charges from +3 to −5 were calculated, in a supercell of 72 atoms whose images lie 9.8 Å apart. There, at one mean-value k-point, away from Γ, VASP relaxed 63 defect structures with PBEsol, and then, with r²SCAN, the best at each charge that the defect held. A relaxation stops, often at its first step in the second functional, once it is predicted to gain under 4 meV more in the first or 8 meV in the second, and that gain is counted. One that runs out of steps may have up to 50 meV left. The size correction (after Kumagai and Oba) uses a static permittivity taken as 12 to 54 by axis. In our DFT code's perturbation theory with r²SCAN a polar vibration is imaginary, at 21i cm⁻¹, so the crystal has no static permittivity of its own, and that vibration is taken as real and very soft.", "VASP then ran HSE06 on nine of the defect's structures and on the perfect cell, with the atoms held. Those are the states that were stable in r²SCAN or might become so, and the hybrid hasn't tested any other charge. The valence-band top is the perfect cell's highest level, moved by r²SCAN's step from its k-point to the true top, and the gap of 4.7 eV is HSE06's by our DFT code.", "The study in r²SCAN has these doubts. The closed shell at a charge of −1 came out unstable beside a stable open one, from whose structure it wasn't started. So a lower form or spin of it may have been missed, and its energy and levels aren't settled. The closed shell at a charge of −3 came out unstable beside a stable open one, from whose structure it wasn't started. So a lower form or spin of it may have been missed, and its energy and levels aren't settled. That charge may be the lowest in mid-gap, so the energy there isn't settled. The hybrid ran only on its structures, so a level beside a charge of −1 and −3 isn't settled here either.", "As the Fermi level rises through the gap, the defect's charge seems to go from +2 to +1, then −2, then −5. (+2/+1) lies 1.60 eV above the valence-band top and 3.05 eV below the conduction-band bottom. (+1/−2) isn't settled, and came out 2.27 eV above the valence-band top and 2.39 eV below the conduction-band bottom. It takes more than one electron at once (negative U), and there the charge 0 lies 0.46 eV higher and −1 lies 0.41 eV higher. (−2/−5) isn't settled, and came out 3.36 eV above the valence-band top and 1.30 eV below the conduction-band bottom. It takes more than one electron at once (negative U), and there the charge −3 lies 0.93 eV higher and −4 lies 0.81 eV higher.", "Counting from the valence-band top, the study from r²SCAN's energies, in the same gap, has (+3/+2) at 0.49 eV; (+2/+1) at 1.85 eV; (+1/−2) at 2.24 eV; (−2/−5) at 3.21 eV. Not all of that study's levels are settled.", "At a charge of −5, its 4 nearest O (at first 1.67 to 1.74 Å away) move by 0.1 to 0.3 Å outwards. At a charge of −2, with one unpaired electron and 97% of the atoms' spin on two O, one Zn atom nearby moves 2.8 Å, into the empty site, and then has 2 O at 1.76 to 1.79 Å, and two O have formed a bond of 1.35 Å. At a charge of +1, one O atom nearby moves 1.7 Å, into the empty site, and then has 2 O at 1.36 to 1.50 Å, while one other O atom moves 1.4 Å, and 4 atoms have between them formed 3 O–O bonds of 1.36 to 1.50 Å. At a charge of +2, with one unpaired electron and 96% of the atoms' spin on two O, one O atom nearby moves 1.9 Å, into the empty site, and then has 1 O at 1.27 Å, while one other O atom moves 1.8 Å, and 4 atoms have between them formed 2 O–O bonds of 1.27 to 1.30 Å.", "At a charge of +3, HSE06 leaves a force of 1.4 eV/Å, net of any in the perfect cell, on an atom of a localised state that misses being stable by 0.00 eV, so that state might gain up to some tenths of an eV by relaxing.", "At a charge of −1 at least one starting structure didn't settle, or rearranged the whole cell, and is left out. At a charge of −3 or above, the vacancy's holes can bond the anions around it in many ways. So further starting structures brought those anions together, or moved one towards the empty site. The most promising new structures, if any, were also relaxed in r²SCAN, and count where it finds them clearly lower. A still lower one isn't ruled out. At a charge of −5 the correction for the cell's size is 3.1 eV. It takes the charge as a point, and hasn't been tested here at so high a charge, so what rests on that state is less sure than usual."], "on_the_method": {"known_error": "This sort of defect wasn't checked systematically, but donors' levels deeper than 0.1 eV were 0.3 eV from measured ones on average, and anion vacancies' 0.5 eV."}}, "run_times": {"this_property": ["Our DFT code, r²SCAN single point (18 atoms, 50 k-points): 10 s on 4 vCPUs (AMD EPYC).", "Our DFT code, HSE06 single point with band energies (18 atoms, 25 k-points, bands at 3 k-points): 56 s on 16 vCPUs (AMD EPYC).", "Our DFT code, r²SCAN single point with band energies (18 atoms, 108 k-points, bands at 4 k-points): 11 s on 4 vCPUs (AMD EPYC).", "Our DFT code, r²SCAN DFPT Γ-point phonons, permittivity and Born charges with their ground state (18 atoms, 50 k-points, further k-points of its own for the field's response): 32 s on 16 vCPUs (AMD EPYC).", "pydefect, finite-size charge corrections, 81 runs: 2 to 4 s each on 4 vCPUs, summing to 3.7 min.", "Its runs, timed or not, include those on the perfect crystal, and the semilocal search for the defect's structures."]}}